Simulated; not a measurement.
{"material": "Co on GaN(0001)", "family": "contacts to nitride semiconductors", "design": {"semiconductor": "GaN", "face": "(0001)", "contact": "Co"}, "name": "Co on GaN(0001)", "semiconductor": "GaN", "semiconductor_face": "(0001)", "contact": "Co", "contact_structure": "hcp", "contact_space_group": "P6_3/mmc", "spin": "collinear, started from parallel moments", "terminating_element": null, "segregated_element": null, "method": "Periodic cells of alternating semiconductor and contact, each with two interfaces and its own orientation of the contact, which takes the strain. The learned potential PET-MAD chose each cell's endings and arrangement. Our DFT code then relaxed all but the semiconductor's middle in r²SCAN (PAW, 480 eV). A barrier joins r²SCAN's Fermi level to the bulk's HSE06 band edges through the electrostatic potential in that middle, with spin–orbit coupling in the valence edge. It is the named face's, and the interface energy is the mean of that face's and the opposite one's. The interface energy is against the bulk semiconductor and the strained contact, whose strain energy is r²SCAN's, at the chemical potentials given, which are in the middle of any range that is left free, and against the pure element for any added atoms. What any stress in that crystal adds to their difference is taken out. The comparison with measurements doesn't test that strain energy. The interface energy with no reservoir has each cell at the potentials that favour it least, of those that the two crystals allow. A relaxation has settled once its forces are under 0.12 eV/Å and the next step promises under 0.03 eV, or once they are under 0.35 eV/Å and two steps have gained under 0.03 eV.", "check_against_measurements": {"summary": "This method failed its comparison with measurements on such contacts. Against published electron barriers of 13 contacts on GaN and AlN, it was 1.16 eV off (root mean square), though studies of n-type and p-type layers differ by more than that among themselves. Within one study, the difference between two contacts was 1.00 eV off, which is worse than the 0.42 eV of predicting none. AlGaN₂, BN, most compounds and interface energies are unchecked. That comparison came before the search was made to favour stoichiometric faces, and a rerun of most of its cases was still worse than predicting none. The calculated gaps of GaN and AlN are 3.15 and 5.61 eV, against a measured 3.43 (Liu et al., MRS Proceedings) and 6.02 (Physical Review B 82, 075208, 2010). So these values are this method's, and aren't known to be a real contact's.", "properties": {}}, "notes": ["on this polar face the barrier is rough, as the potential's slope in the semiconductor's middle is followed in a straight line to the face", "every interface is clean and at 0 K; the search lets the outer 3 to 4 Å of each crystal mix, which for a reactive metal can take up most or all of the contact, as that may be only 11 Å thick", "the search is short and can miss the lowest arrangement, and the barriers have no image lowering or band bending", "the k-mesh is shifted to leave out the zone's centre, so states at a band's very edge aren't sampled; a negative barrier means that the Fermi level lies in the band, and its size is rough", "VASP supplied the band edges' small steps from the k-mesh to the true extrema, and the spin–orbit shift", "in choosing the cells, any more or less N than a stoichiometric face has was priced at whichever end of the semiconductor's range of chemical potentials favours it least", "the search could add or remove outer atoms, so the element that meets the contact needn't be the one that usually ends this face"], "electron_barrier_eV": 1.25, "hole_barrier_eV": 1.9, "hse06_band_gap_eV": 3.15, "interface_energy_J_per_m2": 2.28, "interface_energy_with_no_reservoir_J_per_m2": 2.36, "values_are": "means over the cells", "cells_without_a_result": 0, "barrier_standard_error_eV": 0.28, "barrier_standard_error_is": "from these cells' scatter", "chemical_potentials_against_the_elements_eV": {"Ga": -0.65, "N": -0.65, "Co": 0.0}, "cells": [{"contact_face": "(0001)", "contact_strains_percent": [-1.4, -1.4], "area_angstrom2": 61.6, "formula": "Co84Ga63N63", "electron_barrier_eV": 1.53, "hole_barrier_eV": 1.62, "interface_energy_J_per_m2": 2.15, "rough_electron_barrier_at_the_opposite_face_eV": 0.95, "k_mesh": [4, 4, 1], "largest_force_eV_per_angstrom": 0.118, "relaxation_settled": true, "thickest_mixed_layer_angstrom": 0.0, "contact_atoms": 84, "contact_atoms_over_3.6_angstrom_from_the_semiconductors": 60, "structure_from_the_learned_potential": {"lattice_angstrom": [[-1.594, 8.284, 0.0], [-6.377, -5.523, 0.0], [1.848, 0.482, 37.226]], "species": ["Co", "Co", "Co", "Co", "Co", "Co", "Co", "Co", "Co", "Co", "Co", "Co", "Co", "Co", "Co", "Co", "Co", "Co", "Co", "Co", "Co", "Co", "Co", "Co", "N", "N", "N", "N", "N", "N", "N", "Ga", "Ga", "Ga", "Ga", "Ga", "Ga", "Ga", "N", "N", "N", "N", "N", "N", "N", "Ga", "Ga", "Ga", "Ga", "Ga", "Ga", "Ga", "N", "N", "N", "N", "N", "N", "N", "Ga", "Ga", "Ga", "Ga", "Ga", "Ga", "Ga", "N", "N", "N", "N", "N", "N", "N", "Ga", "Ga", "Ga", "Ga", "Ga", "Ga", "Ga", "N", "N", "N", "N", "N", "N", "N", "Ga", "Ga", "Ga", "Ga", "Ga", "Ga", "Ga", "N", "N", "N", "N", "N", "N", "N", "Ga", "Ga", "Ga", "Ga", "Ga", "Ga", "Ga", "N", "N", "N", "N", "N", "N", "N", "Ga", "Ga", "Ga", "Ga", "Ga", "Ga", "Ga", "N", "N", "N", "N", "N", "N", "N", "Ga", "Ga", "Ga", "Ga", "Ga", "Ga", "Ga", "N", "N", "N", "N", "N", "N", "N", "Ga", "Ga", "Ga", "Ga", "Ga", "Ga", "Ga", "Co", "Co", "Co", "Co", "Co", "Co", "Co", "Co", "Co", "Co", "Co", "Co", "Co", "Co", "Co", "Co", "Co", "Co", "Co", "Co", "Co", "Co", "Co", "Co", "Co", "Co", "Co", "Co", "Co", "Co", "Co", "Co", "Co", "Co", "Co", "Co", "Co", "Co", "Co", "Co", "Co", "Co", "Co", "Co", "Co", "Co", "Co", "Co", "Co", "Co", "Co", "Co", "Co", "Co", "Co", "Co", "Co", "Co", "Co", "Co"], "cartesian_positions_angstrom": [[-2.107, 0.932, -14.485], [-4.544, 0.465, -14.486], [-2.92, -1.412, -14.487], [-6.93, 0.013, -14.454], [-2.929, 5.034, -14.456], [-1.307, 3.225, -14.455], [-2.118, 7.369, -14.429], [-3.735, 2.758, -14.431], [-5.312, -1.858, -14.431], [-6.126, 2.315, -14.394], [-6.091, -4.145, -14.394], [-5.326, 4.576, -14.395], [-3.455, 1.318, -12.586], [-1.913, -0.438, -12.586], [-4.206, -0.898, -12.592], [-1.948, 5.959, -12.515], [-2.603, 3.613, -12.526], [-6.618, -1.305, -12.519], [-5.912, 0.871, -12.511], [-1.068, 1.917, -12.509], [-4.183, 5.481, -12.511], [-7.527, 2.77, -12.446], [-5.015, 3.133, -12.446], [-4.993, -3.158, -12.446], [-3.183, -0.002, -10.943], [-6.333, -0.028, -10.776], [-1.629, 2.738, -10.776], [-3.178, 5.566, -10.781], [-7.934, 2.761, -10.578], [-4.793, 2.786, -10.58], [-4.792, -2.79, -10.581], [-1.587, 4.599, -10.102], [-3.204, 1.848, -10.061], [-4.773, -0.945, -10.061], [-1.568, -0.908, -10.062], [-6.361, 1.837, -10.018], [-6.377, -3.692, -10.017], [-4.781, 4.61, -10.018], [-1.592, 4.603, -8.154], [-3.184, 1.825, -8.121], [-4.767, -0.909, -8.122], [-1.608, -0.914, -8.123], [-6.374, 1.824, -8.074], [-6.389, -3.672, -8.073], [-4.764, 4.612, -8.074], [-0.001, 0.001, -7.454], [-4.778, 2.759, -7.454], [-4.778, -2.756, -7.454], [-1.602, 2.767, -7.455], [-6.373, -0.01, -7.455], [-3.177, 5.531, -7.455], [-3.186, 0.001, -7.445], [-4.78, -2.759, -5.511], [-6.376, -0.008, -5.516], [-3.187, 0.0, -5.51], [-4.78, 2.76, -5.512], [-0.001, -0.0, -5.512], [-1.6, 2.766, -5.515], [-3.18, 5.526, -5.516], [-6.377, -3.68, -4.866], [-1.593, 4.603, -4.858], [-4.781, -0.922, -4.859], [-6.376, 1.839, -4.866], [-1.591, -0.919, -4.859], [-3.188, 1.842, -4.859], [-4.779, 4.603, -4.866], [-6.377, -3.682, -2.917], [-1.594, 4.602, -2.917], [-4.783, -0.92, -2.917], [-6.377, 1.841, -2.917], [-1.594, -0.92, -2.917], [-3.188, 1.841, -2.917], [-4.783, 4.602, -2.917], [-4.783, -2.761, -2.277], [-6.377, 0.0, -2.277], [-3.188, 0.0, -2.277], [-4.783, 2.761, -2.277], [0.0, 0.0, -2.277], [-1.594, 2.761, -2.277], [-3.188, 5.522, -2.277], [-4.783, -2.761, -0.32], [-6.377, 0.0, -0.32], [-3.188, 0.0, -0.32], [-4.783, 2.761, -0.32], [0.0, 0.0, -0.32], [-1.594, 2.761, -0.32], [-3.188, 5.522, -0.32], [-6.377, -3.682, 0.32], [-1.594, 4.602, 0.32], [-4.783, -0.92, 0.32], [-6.377, 1.841, 0.32], [-1.594, -0.92, 0.32], [-3.188, 1.841, 0.32], [-4.783, 4.602, 0.32], [-6.377, -3.682, 2.277], [-1.594, 4.602, 2.277], [-4.783, -0.92, 2.277], [-6.377, 1.841, 2.277], [-1.594, -0.92, 2.277], [-3.188, 1.841, 2.277], [-4.783, 4.602, 2.277], [-4.783, -2.761, 2.917], [-6.377, 0.0, 2.917], [-3.188, 0.0, 2.917], [-4.783, 2.761, 2.917], [0.0, 0.0, 2.917], [-1.594, 2.761, 2.917], [-3.188, 5.522, 2.917], [-4.785, -2.761, 4.871], [-6.377, -0.0, 4.871], [-3.19, -0.002, 4.871], [-4.784, 2.76, 4.871], [-0.001, -0.001, 4.871], [-1.595, 2.76, 4.871], [-3.19, 5.522, 4.871], [-6.377, -3.682, 5.509], [-1.594, 4.602, 5.507], [-4.784, -0.921, 5.512], [-6.379, 1.84, 5.509], [-1.595, -0.92, 5.509], [-3.19, 1.84, 5.507], [-4.785, 4.603, 5.507], [-4.786, 4.603, 7.459], [-3.191, 1.838, 7.459], [-1.595, 4.602, 7.459], [-4.785, -0.921, 7.467], [-6.38, -3.684, 7.462], [-1.595, -0.921, 7.462], [-6.38, 1.841, 7.462], [-0.003, -0.0, 8.101], [-4.784, 2.762, 8.093], [-3.191, 5.521, 8.094], [-1.598, 2.762, 8.094], [-3.189, -0.001, 8.105], [-6.38, 0.002, 8.105], [-4.786, -2.763, 8.105], [-4.782, 2.758, 10.039], [-3.197, 5.517, 10.04], [-1.601, 2.765, 10.041], [-3.186, -0.004, 10.056], [-6.384, 0.005, 10.056], [-4.792, -2.768, 10.058], [-1.599, 8.282, 10.061], [-4.787, -0.922, 10.749], [-6.371, 1.854, 10.746], [-6.398, -3.681, 10.746], [-1.592, -0.937, 10.747], [-4.786, 4.585, 10.753], [-1.612, 4.608, 10.753], [-3.18, 1.847, 10.751], [-7.982, 2.783, 12.984], [-5.59, 3.257, 13.022], [-2.39, 5.995, 13.022], [-1.62, 1.854, 13.022], [-3.2, 3.702, 13.033], [-6.372, 0.937, 13.071], [-5.598, -3.183, 13.069], [-2.415, -0.453, 13.067], [-4.007, 1.39, 13.074], [-7.172, -1.362, 13.078], [-4.799, 5.556, 13.074], [-4.794, -0.901, 13.138], [-6.651, -4.126, 14.924], [-6.662, 2.317, 14.925], [-2.672, 7.388, 14.924], [-4.267, 2.782, 14.949], [-1.874, 3.239, 14.95], [-3.466, 5.082, 14.949], [-1.087, 5.533, 14.963], [-5.847, 4.617, 14.961], [-2.673, 0.954, 14.96], [-5.069, 0.482, 15.008], [-5.858, -1.828, 15.008], [-3.462, -1.356, 15.007], [-3.996, 1.404, 16.934], [-4.793, 5.536, 16.934], [-5.594, 3.235, 16.919], [-6.398, 0.943, 16.93], [-0.815, 4.16, 16.934], [-4.795, -0.902, 16.95], [-5.591, -3.212, 16.929], [-1.607, 8.302, 16.909], [-2.409, 6.005, 16.919], [-3.202, 3.7, 16.922], [-1.601, 1.861, 16.919], [-2.397, -0.436, 16.929], [-5.064, 0.481, 18.881], [-5.857, 4.618, 18.879], [-6.656, 2.321, 18.874], [-1.078, 5.541, 18.875], [-1.877, 3.24, 18.876], [-5.86, -1.825, 18.88], [-0.278, 1.398, 18.871], [-2.668, 7.38, 18.871], [-3.467, 5.078, 18.877], [-4.266, 2.782, 18.878], [-2.67, 0.94, 18.875], [-3.465, -1.365, 18.883], [-4.006, 1.408, 20.825], [-4.792, 5.535, 20.836], [-5.59, 3.243, 20.835], [-6.393, 0.939, 20.829], [-0.81, 4.157, 20.828], [-4.794, -0.901, 20.83], [-5.581, -3.203, 20.825], [-1.601, 8.301, 20.817], [-2.408, 5.989, 20.823], [-3.207, 3.699, 20.834], [-1.608, 1.863, 20.818], [-2.406, -0.446, 20.818]]}, "structure_relaxed_in_r2scan": {"lattice_angstrom": [[-1.594, 8.284, 0.0], [-6.377, -5.523, 0.0], [1.777, 0.463, 37.829]], "species": ["Co", "Co", "Co", "Co", "Co", "Co", "Co", "Co", "Co", "Co", "Co", "Co", "Co", "Co", "Co", "Co", "Co", "Co", "Co", "Co", "Co", "Co", "Co", "Co", "N", "N", "N", "N", "N", "N", "N", "Ga", "Ga", "Ga", "Ga", "Ga", "Ga", "Ga", "N", "N", "N", "N", "N", "N", "N", "Ga", "Ga", "Ga", "Ga", "Ga", "Ga", "Ga", "N", "N", "N", "N", "N", "N", "N", "Ga", "Ga", "Ga", "Ga", "Ga", "Ga", "Ga", "N", "N", "N", "N", "N", "N", "N", "Ga", "Ga", "Ga", "Ga", "Ga", "Ga", "Ga", "N", "N", "N", "N", "N", "N", "N", "Ga", "Ga", "Ga", "Ga", "Ga", "Ga", "Ga", "N", "N", "N", "N", "N", "N", "N", "Ga", "Ga", "Ga", "Ga", "Ga", "Ga", "Ga", "N", "N", "N", "N", "N", "N", "N", "Ga", "Ga", "Ga", "Ga", "Ga", "Ga", "Ga", "N", "N", "N", "N", "N", "N", "N", "Ga", "Ga", "Ga", "Ga", "Ga", "Ga", "Ga", "N", "N", "N", "N", "N", "N", "N", "Ga", "Ga", "Ga", "Ga", "Ga", "Ga", "Ga", "Co", "Co", "Co", "Co", "Co", "Co", "Co", "Co", "Co", "Co", "Co", "Co", "Co", "Co", "Co", "Co", "Co", "Co", "Co", "Co", "Co", "Co", "Co", "Co", "Co", "Co", "Co", "Co", "Co", "Co", "Co", "Co", "Co", "Co", "Co", "Co", "Co", "Co", "Co", "Co", "Co", "Co", "Co", "Co", "Co", "Co", "Co", "Co", "Co", "Co", "Co", "Co", "Co", "Co", "Co", "Co", "Co", "Co", "Co", "Co"], "cartesian_positions_angstrom": [[-2.046, 0.941, -14.647], [-4.46, 0.47, -14.641], [-2.853, -1.386, -14.627], [-6.843, 0.004, -14.61], [-2.849, 5.07, -14.587], [-1.262, 3.246, -14.592], [-2.031, 7.371, -14.6], [-3.657, 2.796, -14.59], [-5.259, -1.843, -14.587], [-6.041, 2.328, -14.593], [-6.028, -4.133, -14.595], [-5.258, 4.608, -14.584], [-3.416, 1.332, -12.71], [-1.814, -0.397, -12.708], [-4.104, -0.899, -12.668], [-1.845, 6.012, -12.59], [-2.581, 3.627, -12.548], [-6.53, -1.312, -12.559], [-5.835, 0.905, -12.664], [-1.003, 1.924, -12.665], [-4.126, 5.499, -12.638], [-7.448, 2.825, -12.569], [-4.989, 3.146, -12.556], [-4.919, -3.157, -12.563], [-3.185, -0.002, -10.834], [-6.38, -0.005, -10.765], [-1.596, 2.769, -10.756], [-3.179, 5.52, -10.752], [-7.965, 2.762, -10.629], [-4.782, 2.768, -10.608], [-4.781, -2.762, -10.609], [-1.592, 4.604, -10.051], [-3.182, 1.839, -10.064], [-4.781, -0.913, -10.061], [-1.594, -0.925, -10.066], [-6.376, 1.842, -10.041], [-6.375, -3.682, -10.04], [-4.779, 4.605, -10.032], [-1.59, 4.604, -8.105], [-3.176, 1.831, -8.108], [-4.777, -0.906, -8.108], [-1.6, -0.92, -8.111], [-6.375, 1.831, -8.083], [-6.384, -3.677, -8.082], [-4.771, 4.608, -8.076], [-0.001, -0.001, -7.464], [-4.776, 2.758, -7.466], [-4.78, -2.756, -7.466], [-1.595, 2.762, -7.454], [-6.373, -0.001, -7.451], [-3.183, 5.527, -7.454], [-3.184, 0.0, -7.455], [-4.78, -2.759, -5.512], [-6.374, -0.003, -5.504], [-3.186, 0.0, -5.508], [-4.78, 2.76, -5.512], [0.001, 0.0, -5.51], [-1.596, 2.763, -5.506], [-3.182, 5.525, -5.506], [-6.375, -3.68, -4.87], [-1.592, 4.602, -4.864], [-4.78, -0.922, -4.865], [-6.375, 1.842, -4.87], [-1.591, -0.919, -4.866], [-3.188, 1.842, -4.866], [-4.78, 4.602, -4.871], [-6.377, -3.682, -2.917], [-1.594, 4.602, -2.917], [-4.783, -0.92, -2.917], [-6.377, 1.841, -2.917], [-1.594, -0.92, -2.917], [-3.188, 1.841, -2.917], [-4.783, 4.602, -2.917], [-4.783, -2.761, -2.277], [-6.377, 0.0, -2.277], [-3.188, 0.0, -2.277], [-4.783, 2.761, -2.277], [0.0, 0.0, -2.277], [-1.594, 2.761, -2.277], [-3.188, 5.522, -2.277], [-4.783, -2.761, -0.32], [-6.377, 0.0, -0.32], [-3.188, 0.0, -0.32], [-4.783, 2.761, -0.32], [0.0, 0.0, -0.32], [-1.594, 2.761, -0.32], [-3.188, 5.522, -0.32], [-6.377, -3.682, 0.32], [-1.594, 4.602, 0.32], [-4.783, -0.92, 0.32], [-6.377, 1.841, 0.32], [-1.594, -0.92, 0.32], [-3.188, 1.841, 0.32], [-4.783, 4.602, 0.32], [-6.377, -3.682, 2.277], [-1.594, 4.602, 2.277], [-4.783, -0.92, 2.277], [-6.377, 1.841, 2.277], [-1.594, -0.92, 2.277], [-3.188, 1.841, 2.277], [-4.783, 4.602, 2.277], [-4.783, -2.761, 2.917], [-6.377, 0.0, 2.917], [-3.188, 0.0, 2.917], [-4.783, 2.761, 2.917], [0.0, 0.0, 2.917], [-1.594, 2.761, 2.917], [-3.188, 5.522, 2.917], [-4.783, -2.76, 4.868], [-6.375, -0.0, 4.868], [-3.189, -0.001, 4.868], [-4.781, 2.762, 4.868], [0.0, -0.0, 4.867], [-1.595, 2.762, 4.868], [-3.188, 5.521, 4.868], [-6.377, -3.681, 5.508], [-1.593, 4.603, 5.51], [-4.782, -0.92, 5.514], [-6.376, 1.84, 5.508], [-1.594, -0.921, 5.508], [-3.188, 1.839, 5.51], [-4.784, 4.603, 5.51], [-4.783, 4.605, 7.46], [-3.189, 1.839, 7.46], [-1.592, 4.602, 7.461], [-4.782, -0.92, 7.465], [-6.377, -3.68, 7.458], [-1.595, -0.922, 7.458], [-6.375, 1.84, 7.458], [0.001, 0.0, 8.088], [-4.782, 2.764, 8.099], [-3.186, 5.521, 8.101], [-1.596, 2.76, 8.1], [-3.186, -0.002, 8.109], [-6.376, 0.002, 8.11], [-4.785, -2.762, 8.11], [-4.776, 2.762, 10.048], [-3.192, 5.517, 10.053], [-1.598, 2.766, 10.052], [-3.179, -0.003, 10.062], [-6.378, 0.009, 10.064], [-4.79, -2.768, 10.064], [-1.594, 8.284, 10.038], [-4.782, -0.921, 10.758], [-6.373, 1.862, 10.738], [-6.396, -3.69, 10.738], [-1.579, -0.931, 10.738], [-4.788, 4.591, 10.76], [-1.6, 4.61, 10.759], [-3.181, 1.841, 10.76], [-7.977, 2.776, 12.944], [-5.57, 3.233, 13.038], [-2.41, 5.98, 13.038], [-1.611, 1.872, 13.036], [-3.2, 3.693, 13.069], [-6.362, 0.908, 13.097], [-5.579, -3.173, 13.099], [-2.436, -0.452, 13.094], [-3.996, 1.38, 13.123], [-7.169, -1.358, 13.129], [-4.806, 5.546, 13.127], [-4.793, -0.905, 13.2], [-6.658, -4.14, 15.01], [-6.663, 2.329, 15.007], [-2.653, 7.382, 15.007], [-4.268, 2.788, 15.048], [-1.878, 3.226, 15.05], [-3.454, 5.076, 15.048], [-1.08, 5.531, 15.058], [-5.848, 4.62, 15.059], [-2.674, 0.944, 15.06], [-5.075, 0.483, 15.123], [-5.857, -1.837, 15.123], [-3.45, -1.354, 15.122], [-3.993, 1.398, 17.141], [-4.796, 5.532, 17.135], [-5.597, 3.229, 17.12], [-6.401, 0.943, 17.135], [-0.816, 4.163, 17.138], [-4.793, -0.904, 17.16], [-5.592, -3.214, 17.133], [-1.606, 8.302, 17.124], [-2.411, 6.005, 17.122], [-3.203, 3.694, 17.12], [-1.597, 1.858, 17.125], [-2.391, -0.439, 17.136], [-5.067, 0.479, 19.14], [-5.856, 4.62, 19.145], [-6.654, 2.321, 19.152], [-1.072, 5.538, 19.145], [-1.876, 3.234, 19.146], [-5.864, -1.829, 19.141], [-0.279, 1.394, 19.155], [-2.664, 7.376, 19.157], [-3.461, 5.077, 19.146], [-4.266, 2.783, 19.145], [-2.672, 0.934, 19.153], [-3.463, -1.367, 19.147], [-4.014, 1.404, 21.166], [-4.794, 5.537, 21.168], [-5.6, 3.242, 21.167], [-6.404, 0.936, 21.172], [-0.813, 4.155, 21.172], [-4.796, -0.9, 21.169], [-5.587, -3.198, 21.168], [-1.61, 8.299, 21.175], [-2.41, 5.986, 21.173], [-3.21, 3.695, 21.171], [-1.614, 1.86, 21.17], [-2.408, -0.448, 21.176]]}}, {"contact_face": "(0001)", "contact_strains_percent": [-2.5, -2.5], "area_angstrom2": 35.2, "formula": "Co48Ga33N34", "electron_barrier_eV": 0.97, "hole_barrier_eV": 2.18, "interface_energy_J_per_m2": 2.42, "rough_electron_barrier_at_the_opposite_face_eV": 1.04, "k_mesh": [6, 6, 1], "largest_force_eV_per_angstrom": 0.083, "relaxation_settled": true, "thickest_mixed_layer_angstrom": 0.0, "contact_atoms": 48, "contact_atoms_over_3.6_angstrom_from_the_semiconductors": 29, "structure_from_the_learned_potential": {"lattice_angstrom": [[6.377, 0.0, 0.0], [-3.188, 5.523, 0.0], [-0.926, -0.684, 35.264]], "species": ["Co", "Co", "Co", "Co", "Co", "Co", "Co", "Co", "Co", "Co", "Co", "Co", "Co", "Co", "N", "N", "N", "N", "Ga", "Ga", "Ga", "Ga", "N", "N", "N", "N", "Ga", "Ga", "Ga", "Ga", "N", "N", "N", "N", "Ga", "Ga", "Ga", "Ga", "N", "N", "N", "N", "Ga", "Ga", "Ga", "Ga", "N", "N", "N", "N", "Ga", "Ga", "Ga", "Ga", "N", "N", "N", "N", "Ga", "Ga", "Ga", "Ga", "N", "N", "N", "N", "Ga", "Ga", "Ga", "Ga", "N", "N", "N", "N", "Ga", "Ga", "Ga", "Ga", "N", "N", "Co", "Ga", "Co", "Co", "Co", "Co", "Co", "Co", "Co", "Co", "Co", "Co", "Co", "Co", "Co", "Co", "Co", "Co", "Co", "Co", "Co", "Co", "Co", "Co", "Co", "Co", "Co", "Co", "Co", "Co", "Co", "Co", "Co", "Co", "Co"], "cartesian_positions_angstrom": [[0.473, 0.537, -14.453], [0.895, 2.902, -14.452], [5.014, 2.085, -14.453], [3.191, 3.682, -14.448], [1.365, 5.254, -14.419], [-0.913, 4.477, -14.418], [2.742, 1.316, -14.42], [1.793, 3.868, -12.515], [3.729, 2.375, -12.515], [-2.325, 4.8, -12.513], [5.508, 0.733, -12.5], [-0.521, 3.148, -12.496], [1.398, 1.64, -12.498], [3.192, -0.0, -12.436], [1.62, 2.744, -10.781], [3.171, 5.511, -10.782], [-1.583, 2.784, -10.781], [3.195, 0.001, -10.534], [0.008, 1.838, -10.087], [1.598, 4.603, -10.035], [-1.584, 4.601, -10.036], [3.194, 1.838, -10.033], [0.003, 1.842, -8.138], [1.606, 4.59, -8.098], [-1.607, 4.601, -8.098], [3.198, 1.856, -8.097], [3.191, 0.001, -7.466], [6.376, 0.004, -7.448], [1.597, 2.758, -7.447], [-1.587, 2.765, -7.447], [0.0, 0.003, -5.512], [4.788, 2.761, -5.512], [0.002, 5.523, -5.521], [1.593, 2.759, -5.512], [1.594, 4.603, -4.863], [3.191, 1.84, -4.863], [-1.591, 4.605, -4.863], [0.002, 1.842, -4.856], [1.594, 4.602, -2.917], [3.188, 1.841, -2.917], [-1.594, 4.602, -2.917], [0.0, 1.841, -2.917], [0.0, 0.0, -2.277], [4.783, 2.761, -2.277], [0.0, 5.522, -2.277], [1.594, 2.761, -2.277], [0.0, 0.0, -0.32], [4.783, 2.761, -0.32], [0.0, 5.522, -0.32], [1.594, 2.761, -0.32], [1.594, 4.602, 0.32], [3.188, 1.841, 0.32], [-1.594, 4.602, 0.32], [0.0, 1.841, 0.32], [1.594, 4.602, 2.277], [3.188, 1.841, 2.277], [-1.594, 4.602, 2.277], [0.0, 1.841, 2.277], [0.0, 0.0, 2.917], [4.783, 2.761, 2.917], [0.0, 5.522, 2.917], [1.594, 2.761, 2.917], [-0.003, 0.003, 4.892], [4.794, 2.762, 4.863], [-0.01, 5.528, 4.888], [1.591, 2.749, 4.874], [1.586, 4.589, 5.472], [3.207, 1.863, 5.494], [-1.601, 4.583, 5.513], [-0.01, 1.851, 5.526], [1.568, 4.562, 7.434], [3.236, 1.888, 7.448], [-1.608, 4.571, 7.478], [-0.008, 1.856, 7.51], [1.626, 2.729, 8.068], [-1.588, 2.78, 8.378], [3.174, 0.021, 7.954], [3.168, 5.509, 8.001], [3.133, 0.299, 9.839], [2.9, 5.405, 9.899], [1.404, 5.651, 10.882], [0.916, 3.209, 10.85], [3.23, 4.017, 10.959], [2.763, 1.682, 10.882], [-0.875, 4.814, 11.025], [0.478, 0.895, 11.099], [-1.386, 2.53, 10.918], [4.094, 1.431, 12.939], [-1.847, 3.766, 12.98], [0.454, 4.589, 12.996], [2.275, 3.0, 12.979], [1.832, 0.639, 12.994], [-0.031, 2.223, 12.99], [2.736, 5.356, 13.024], [-0.922, 4.835, 14.941], [1.358, 5.633, 14.927], [2.724, 1.688, 14.928], [0.897, 3.263, 14.928], [0.449, 0.901, 14.948], [-1.384, 2.471, 14.946], [3.177, 4.05, 14.955], [1.812, 0.632, 16.9], [4.085, 1.42, 16.898], [2.264, 2.998, 16.903], [0.444, 4.578, 16.9], [-0.013, 2.211, 16.902], [-1.833, 3.788, 16.905], [2.719, 5.367, 16.904], [-0.923, 4.839, 18.867], [1.353, 5.628, 18.86], [2.72, 1.682, 18.857], [0.898, 3.264, 18.858], [0.444, 0.894, 18.861], [-1.378, 2.473, 18.862], [3.179, 4.05, 18.859]]}, "structure_relaxed_in_r2scan": {"lattice_angstrom": [[6.377, 0.0, 0.0], [-3.188, 5.523, 0.0], [-0.822, -0.661, 35.911]], "species": ["Co", "Co", "Co", "Co", "Co", "Co", "Co", "Co", "Co", "Co", "Co", "Co", "Co", "Co", "N", "N", "N", "N", "Ga", "Ga", "Ga", "Ga", "N", "N", "N", "N", "Ga", "Ga", "Ga", "Ga", "N", "N", "N", "N", "Ga", "Ga", "Ga", "Ga", "N", "N", "N", "N", "Ga", "Ga", "Ga", "Ga", "N", "N", "N", "N", "Ga", "Ga", "Ga", "Ga", "N", "N", "N", "N", "Ga", "Ga", "Ga", "Ga", "N", "N", "N", "N", "Ga", "Ga", "Ga", "Ga", "N", "N", "N", "N", "Ga", "Ga", "Ga", "Ga", "N", "N", "Co", "Ga", "Co", "Co", "Co", "Co", "Co", "Co", "Co", "Co", "Co", "Co", "Co", "Co", "Co", "Co", "Co", "Co", "Co", "Co", "Co", "Co", "Co", "Co", "Co", "Co", "Co", "Co", "Co", "Co", "Co", "Co", "Co", "Co", "Co"], "cartesian_positions_angstrom": [[0.481, 0.551, -14.608], [0.931, 2.898, -14.603], [5.042, 2.114, -14.604], [3.213, 3.702, -14.657], [1.386, 5.288, -14.599], [-0.87, 4.484, -14.603], [2.752, 1.317, -14.6], [1.822, 3.901, -12.686], [3.71, 2.405, -12.697], [-2.312, 4.787, -12.692], [5.496, 0.738, -12.57], [-0.51, 3.176, -12.577], [1.422, 1.644, -12.571], [3.196, 0.013, -12.565], [1.59, 2.76, -10.752], [3.184, 5.528, -10.744], [-1.59, 2.763, -10.754], [3.186, 0.002, -10.573], [-0.001, 1.842, -10.052], [1.595, 4.604, -10.05], [-1.598, 4.603, -10.051], [3.188, 1.845, -10.055], [0.0, 1.842, -8.098], [1.603, 4.595, -8.091], [-1.604, 4.598, -8.091], [3.191, 1.853, -8.094], [3.189, 0.001, -7.478], [6.376, -0.002, -7.454], [1.597, 2.761, -7.453], [-1.595, 2.764, -7.453], [-0.003, 0.003, -5.503], [4.782, 2.763, -5.502], [-0.002, 5.524, -5.516], [1.591, 2.762, -5.502], [1.59, 4.605, -4.871], [3.186, 1.84, -4.871], [-1.595, 4.605, -4.871], [-0.002, 1.842, -4.867], [1.594, 4.602, -2.917], [3.188, 1.841, -2.917], [-1.594, 4.602, -2.917], [0.0, 1.841, -2.917], [0.0, 0.0, -2.277], [4.783, 2.761, -2.277], [0.0, 5.522, -2.277], [1.594, 2.761, -2.277], [0.0, 0.0, -0.32], [4.783, 2.761, -0.32], [0.0, 5.522, -0.32], [1.594, 2.761, -0.32], [1.594, 4.602, 0.32], [3.188, 1.841, 0.32], [-1.594, 4.602, 0.32], [0.0, 1.841, 0.32], [1.594, 4.602, 2.277], [3.188, 1.841, 2.277], [-1.594, 4.602, 2.277], [0.0, 1.841, 2.277], [0.0, 0.0, 2.917], [4.783, 2.761, 2.917], [0.0, 5.522, 2.917], [1.594, 2.761, 2.917], [-0.011, 0.002, 4.88], [4.781, 2.763, 4.862], [-0.011, 5.528, 4.88], [1.582, 2.754, 4.867], [1.583, 4.588, 5.489], [3.19, 1.862, 5.504], [-1.607, 4.59, 5.509], [-0.016, 1.849, 5.526], [1.575, 4.57, 7.444], [3.202, 1.882, 7.451], [-1.61, 4.59, 7.464], [-0.021, 1.852, 7.493], [1.595, 2.735, 8.138], [-1.6, 2.784, 8.296], [3.177, 0.019, 7.966], [3.166, 5.516, 8.027], [3.23, 0.26, 9.848], [2.964, 5.457, 9.928], [1.477, 5.675, 10.903], [1.035, 3.293, 10.827], [3.341, 4.076, 11.048], [2.869, 1.743, 10.848], [-0.801, 4.822, 11.094], [0.591, 0.988, 11.145], [-1.307, 2.579, 10.893], [4.186, 1.456, 12.988], [-1.752, 3.812, 13.121], [0.543, 4.602, 13.099], [2.334, 3.011, 13.071], [1.904, 0.653, 13.09], [0.051, 2.25, 13.105], [2.794, 5.384, 13.128], [-0.854, 4.856, 15.098], [1.415, 5.66, 15.094], [2.8, 1.71, 15.084], [0.977, 3.29, 15.113], [0.519, 0.928, 15.094], [-1.313, 2.481, 15.091], [3.242, 4.07, 15.106], [1.917, 0.662, 17.188], [4.194, 1.452, 17.198], [2.374, 3.022, 17.201], [0.556, 4.608, 17.198], [0.093, 2.243, 17.194], [-1.721, 3.819, 17.189], [2.831, 5.396, 17.182], [-0.841, 4.864, 19.2], [1.442, 5.649, 19.195], [2.806, 1.703, 19.205], [0.973, 3.287, 19.203], [0.531, 0.922, 19.196], [-1.301, 2.497, 19.204], [3.262, 4.079, 19.193]]}}], "notes_on_the_results": {"notes": ["the search could add or remove atoms at the chemical potentials given, as if from a reservoir, and the interface energy includes what that gained; had the two crystals been their only source, with pure elements left over, the same cells would give 2.36 J/m², or less if those elements reacted in turn", "the learned potential has no spin; in r²SCAN the moments were started parallel, and some may have turned over; no other start was tried, though another order may lie lower, and the real crystal may be antiferromagnetic or nonmagnetic"]}, "run_times": ["structure search with the learned potential PET-MAD, 2 runs (115 to 210 atoms): 878 to 1,516 s each on 16 vCPUs (AMD EPYC).", "r²SCAN relaxation in our DFT code, 2 runs (115 to 210 atoms): 668 to 1,602 s each on 16 vCPUs (Intel Xeon).", "r²SCAN single point in our DFT code (210 atoms): 8,501 s on 60 vCPUs (Intel Xeon).", "r²SCAN single point in our DFT code (115 atoms): 577 s on 16 vCPUs (AMD EPYC).", "r²SCAN relaxation of the bulk contact, strained and unstrained, in our DFT code, 2 runs (2 atoms): 15 to 39 s each on 4 vCPUs (AMD EPYC, Intel Xeon)."]}